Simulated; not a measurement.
{"formula": "Ba3PtAg", "space_group": "Cmmm", "property": "optical response and colour of a metal", "method": {"name": "r²SCAN", "program": "dft", "known_error": "In our tests on 21 metals, its reflectance near 633 nm missed the measured one by 4 percentage points in the median, but by 19 to 28 in copper, TiN and AuAl₂, and in an earlier test by 38 in VN."}, "notes": ["The spectrum is that of independent particles, without local fields or spin–orbit coupling. The free electrons' damping isn't calculated, but taken as 0.1 eV. The transitions between bands are smeared by 0.1 eV, and their lifetimes, which would smooth peaks and dips, are left out.", "A reflectance is a flat surface's at normal incidence, and the colour is that of its mirror reflection in daylight. They and ε are means over polarisations. The film is free-standing and has that mean ε, and the sunlight is AM1.5G. The sphere is far smaller than the wavelength, and a value for a range is a mean over photon energy. The dip is the lowest clear local minimum from 390 to 750 nm, and its place is only rough.", "r²SCAN puts the filled d bands of Ag too high, so any transitions from them begin too low, in a true metal by some tenths of an eV.", "The lowest plasmon is taken as the first energy at which ε₁ rises through zero with an ε₂ under 2, or under 5 if that zero is sharp. The strongest peak of energy loss can lie far higher."], "values": {"unscreened_plasma_energy_of_free_electrons_eV": 1.65, "least_unscreened_plasma_energy_over_polarisations_eV": 1.52, "polarisation_of_plasmon_and_onset": "along c", "lowest_plasmon_eV": 2.75, "interband_onset_eV": null, "width_of_clear_window_above_plasmon_eV": 0.0, "reflectance_percent": {"450 nm": 25, "550 nm": 33, "633 nm": 49, "650 nm": 50}, "permittivity_at_633_nm": {"ε1": -3.2, "ε2": 6.1}, "dip_in_reflectance": {"wavelength_nm": 440, "reflectance_percent": 23}, "interband_ε2": {"0.5 eV": 56, "0.75 eV": 31, "1 eV": 26, "1.25 eV": 20, "1.5 eV": 12, "2 eV": 5.7, "3 eV": 5.4, "5 eV": 3.6}, "plasmonic_quality_−ε1/ε2_at_633_nm": 0.52, "colour_CIELAB": {"L*": 67, "a*": 7, "b*": 13, "C*": 15}, "sunlight_absorbed_by_an_opaque_piece_percent": 50, "daylight_through_a_10_nm_film_percent": 59, "width_of_hyperbolic_range_eV": 0.0, "absorption_of_a_small_sphere_in_water_um2_per_um3": {"400 to 700 nm": 33, "700 to 1350 nm": 10}, "mean_interband_ε2_from_800_to_2500_nm": 27}, "structure": {"cell": {"a": 11.291, "b": 15.827, "c": 4.557}, "sites": [["Ba", "4i", 0, 0.3412, 0], ["Ba", "8q", 0.1855, 0.1257, 0.5], ["Pt", "4e", 0.25, 0.25, 0], ["Ag", "2a", 0, 0, 0], ["Ag", "2c", 0.5, 0, 0.5]], "relaxed_in": "r²SCAN", "starting_structure": "a calculated one from the Alexandria database"}, "ground_state": {"method": "r²SCAN", "program": "dft", "energy_above_hull_meV_per_atom": 66, "magnetic_order": "none"}, "notes_on_the_results": {"notes": ["The free electrons' plasma energy is 1.65 eV (1.7 along a, 1.5 along b and 1.7 along c). The plasmon is given for light polarised along c, where the crystal conducts best. That polarisation's ε₁ first rises through zero at 0.43 eV, but with an ε₂ of 63 that is too damped to count as a plasmon. The lowest zero that is sharp, or has little loss, is the plasmon at 2.75 eV. By axis, the lowest plasmons are: 7.24 eV (a zero at 0.25 eV is too damped) along a, none under 8 eV (a zero at 0.12 eV is too damped) along b and 2.75 eV (a zero at 0.43 eV is too damped) along c.", "Up to 8 eV, the mean ε₂ of the transitions between bands has a local peak of 6.5 at 3.8 eV. For light polarised along c, the ε₂ of the transitions between bands is already over 1 at 0.3 eV, the lowest energy that is looked at, so no onset is given. It is over 1 at the plasmon, so no clear window, in which it would stay under 1, opens there.", "At 633 nm, by axis, ε is −3.1 + 7.6i along a, −2.0 + 4.7i along b and −4.5 + 6.1i along c. Depending on the polarisation, it reflects 48% along a, 42% along b and 55% along c, a contrast of 13 points.", "Between 0.5 and 5 eV, a small sphere of it in water absorbs with its most prominent peak at 2.64 eV, where its cross-section for each volume is 39 μm² per μm³ and ε is −1.1 + 3.6i for the polarisation that absorbs most. By 5 eV that cross-section has risen further, to 116. The sphere's plasmon needs ε₁ near −3.5 and a small ε₂.", "From 3.84 eV to 4.46 eV, ε₁ is negative for one polarisation and positive for another, and that is the widest of several such stretches. But to count as hyperbolic it has to be larger in size than ε₂ in both, and no such range is 0.05 eV wide. Within that stretch it comes nearest at 4.16 eV, where ε is 0.34 + 5.4i along a, 1.3 + 6.1i along b and −1.6 + 5.4i along c."]}, "run_times": {"this_property": ["r²SCAN single point with independent-particle optics (10 atoms, 150 k-points, 214 bands, k·p interpolation between the k-points): 3.2 min on 4 vCPUs (AMD EPYC)."]}}